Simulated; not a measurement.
{"subject": "Segregation of B in place of Si to the coincidence interface of Si-terminated NiSi2(111) with Ta-terminated WC-type TaN(0001)", "series": ["Guests in place of Si at the coincidence interface of Si-terminated NiSi2(111) with Ta-terminated WC-type TaN(0001), in which the guest changes", "B in place of Si at the interfaces of NiSi2 (fluorite), in which the other material or the faces that meet changes"], "method": "Plane-wave PAW r²SCAN, at a cutoff of 510 eV, with no spin–orbit coupling, zero-point energy or entropy. The periodic cell has 189 sites and one guest for every 0.88 nm² of the interface, 10.1 Å from its images. Its size is fixed, and its second interface, whose atoms are held, is 16.1 Å away across the NiSi2. The learned potential PET-MAD proposed forms at the interface from 48 starts. r²SCAN relaxed 6 of those forms, mostly the likeliest to be lowest. The perfect crystal, in a cell of 96 sites, was searched likewise. Throughout, the perfect crystal included, the guest replaces one Si atom. It may prefer another sort of site, which isn't compared here. A guest beside a vacancy wasn't tried, and a large one may lie lower there. Nor was it tried on the sites of the TaN or inside that, where it may lie lower. Relaxations ran to 0.015 eV/Å, looser than the program's default, on 4 k-points with a Gaussian smearing of 0.25 eV. Each energy is a single point on 24 k-points, at a smearing of 0.15 eV, with a search for lower electronic states, extrapolated to no smearing. In those the program solves a few k-points and interpolates to the rest, which isn't its default, and the search's trials take a coarser mesh. The other cells' meshes are about as dense. The other methods are such single points on r²SCAN's lowest structures, scaled to their own volume of NiSi2: PBEsol (480 eV, lengths × 1.0007) and RPBE (480 eV, lengths × 1.0174). Neighbours are an element's atoms up to 1.25 times as far as its nearest. A segregation energy is a form's energy less that of the guest's lowest form in the perfect crystal, so a negative one means that the interface binds it. Whether the guest would dissolve or precipitate isn't tested.", "known_errors": "In our tests on 6 cases at interfaces, twice the area moved the lowest segregation energy by 0.04 eV on average (8% of the mean size, and at most 0.11 eV), and the change in the work of separation by 0.07 eV on average (8% of the mean size, and at most 0.18 eV). Harder searches on other potentials found a form over 0.05 eV lower, in the bulk or at the interface, in none of 20 random cases, and on the faces in 4 of 20. None of those tests had a compound wire or SiO2. ", "lab_check": "Too few measurements could be compared to pass or fail our segregation energies at interfaces. Against the only one, a loosely measured enthalpy at Al's interface with Al₂O₃, r²SCAN bound the guest too weakly, by 57% of the measured size.", "clean_interface": {"method": "r²SCAN", "surface_cells_of_wire_and_partner": [7, 12], "angle_between_their_shortest_lattice_vectors_deg": 10.9, "wire_strain_percent": 0, "partner_principal_strains_percent": [-1.0, -1.0], "wire_thickness_A": 16.1, "partner_thickness_A": 10.9, "wire_atoms_in_a_full_layer": 21, "wire_atoms_added_at_the_interface": 0, "wires_outer_layers": [{"atoms": 21, "spacing_from_the_partners_first_layer_A": 2.84}], "pairs_across_the_interface": {"Ni-N": {"shortest_A": 4.12}, "Ni-Ta": {"shortest_A": 3.01, "within_3.53_A": {"pairs_per_nm2": 13.7, "mean_A": 3.1}}, "Si-N": {"shortest_A": 3.57}, "Si-Ta": {"shortest_A": 2.47, "within_3.37_A": {"pairs_per_nm2": 30.7, "mean_A": 2.84}}}, "a_layer_of_the_wire": "It has 3 planes, over which its values are means. The outermost plane is 2.12 Å from the partner's first layer.", "work_of_separation_J_m2": 3.55, "work_of_adhesion_against_a_perfect_face_J_m2": 3.55, "work_of_parting_one_layer_within_the_wire_J_m2": 2.13, "found_by": "learned potentials' searches over translations and the number of the wire's formula units, with the lowest forms relaxed in r²SCAN. The orientation and termination were chosen, and the interface was kept sharp."}, "in_the_perfect_crystal": [{"form": "in place of Si", "r²SCAN": {"site_without_the_guest": {"neighbours": "4 Ni at a mean 2.33 Å and 6 Si at a mean 2.69 Å", "Voronoi_volume_A3": 14.0}, "guest_to_neighbours_A": {"Ni": [2.27, 2.27, 2.27, 2.27], "Si": [2.63, 2.63, 2.64, 2.64, 2.64, 2.64]}, "guest_Voronoi_volume_A3": 13.1, "largest_move_of_the_host_A": 0.06, "guest_Bader_charge_e": -0.14}}], "at_the_interface": [{"form": "in place of Si, 0.7 Å from the plane", "such_places_per_nm2": 3.41, "r²SCAN": {"site_without_the_guest": {"neighbours": "3 Ni at a mean 2.37 Å, 2 Ta at a mean 2.65 Å and 3 Si at a mean 2.56 Å", "Voronoi_volume_A3": 14.6}, "guest_off_that_site_A": 0.89, "guest_to_neighbours_A": {"Ni": [2.11, 2.12], "Si": [2.15], "Ta": [2.33, 2.39, 2.44]}, "guest_Voronoi_volume_A3": 12.3, "largest_move_of_the_host_A": 0.37, "guest_Bader_charge_e": -0.9, "segregation_energy_eV": -0.97}}, {"form": "in place of Si, 0.7 Å from the plane", "such_places_per_nm2": 3.41, "r²SCAN": {"site_without_the_guest": {"neighbours": "3 Ni at a mean 2.32 Å, 2 Ta at a mean 2.60 Å and 3 Si at a mean 2.69 Å", "Voronoi_volume_A3": 14.4}, "guest_off_that_site_A": 0.96, "guest_to_neighbours_A": {"Ni": [1.99, 2.06, 2.08], "Ta": [2.35, 2.37, 2.59], "Si": [2.37, 2.94]}, "guest_Voronoi_volume_A3": 10.7, "largest_move_of_the_host_A": 1.41, "guest_Bader_charge_e": -0.8, "segregation_energy_eV": -0.59}}, {"form": "in place of Si, 2.7 Å from the plane (the tightest site)", "such_places_per_nm2": 3.41, "r²SCAN": {"site_without_the_guest": {"neighbours": "4 Ni at a mean 2.32 Å and 6 Si at a mean 2.66 Å", "Voronoi_volume_A3": 13.6}, "guest_off_that_site_A": 0.47, "guest_to_neighbours_A": {"Ni": [2.0, 2.18, 2.19], "Si": [2.02, 2.25, 2.45, 2.47]}, "guest_Voronoi_volume_A3": 11.7, "largest_move_of_the_host_A": 1.42, "guest_Bader_charge_e": -0.73, "segregation_energy_eV": -0.44}}, {"form": "in place of Si, 1.0 Å from the plane", "such_places_per_nm2": 1.14, "r²SCAN": {"site_without_the_guest": {"neighbours": "3 Ni at a mean 2.36 Å, 3 Si at a mean 2.50 Å and 3 Ta at a mean 2.73 Å", "Voronoi_volume_A3": 14.2}, "guest_off_that_site_A": 0.31, "guest_to_neighbours_A": {"Ni": [2.33, 2.34, 2.38], "Si": [2.43, 2.48, 2.48], "Ta": [2.47, 2.48, 2.49]}, "guest_Voronoi_volume_A3": 12.7, "largest_move_of_the_host_A": 0.15, "guest_Bader_charge_e": -0.71, "segregation_energy_eV": -0.39}}, {"form": "in place of Si, 1.1 Å from the plane (the roomiest site)", "such_places_per_nm2": 1.14, "r²SCAN": {"site_without_the_guest": {"neighbours": "3 Ni at a mean 2.32 Å, 3 Ta at a mean 2.70 Å and 3 Si at a mean 2.75 Å", "Voronoi_volume_A3": 15.0}, "guest_to_neighbours_A": {"Ni": [2.25, 2.25, 2.25], "Ta": [2.47, 2.47, 2.48], "Si": [2.9, 2.9, 2.9, 3.45, 3.45, 3.45]}, "guest_Voronoi_volume_A3": 13.5, "largest_move_of_the_host_A": 0.18, "guest_Bader_charge_e": -0.69, "segregation_energy_eV": 0.17}}, {"form": "in place of Si, 2.6 Å from the plane", "such_places_per_nm2": 3.41, "r²SCAN": {"site_without_the_guest": {"neighbours": "4 Ni at a mean 2.35 Å and 6 Si at a mean 2.70 Å", "Voronoi_volume_A3": 14.0}, "guest_to_neighbours_A": {"Ni": [2.21, 2.23, 2.27, 2.41], "Si": [2.49, 2.51, 2.55, 2.57, 2.76, 2.93]}, "guest_Voronoi_volume_A3": 12.8, "largest_move_of_the_host_A": 0.15, "guest_Bader_charge_e": -0.19, "segregation_energy_eV": 0.22}}], "lowest_form": {"segregation_energy_eV": {"r²SCAN": -0.97, "PBEsol": -0.99, "RPBE": -1.06}, "agreement": "The methods agree on the sign. In r²SCAN, PBEsol and RPBE the interface binds the guest. They span 0.09 eV, or 8% of the largest."}, "cohesion": {"method": "The cell is parted between its two materials by 13 Å of vacuum, with a dipole correction, and relaxed. The change in the work of separation is the guest's energy on the faces less that in its lowest form at the interface (Rice and Wang's measure), so a positive one strengthens it and a negative one embrittles it. This is ideal brittle parting, with no plasticity, and it matters only as far as the guest gathers there. r²SCAN relaxed 5 of the potential's forms on the faces. The two materials stay joined at the cell's second interface.", "lab_check": "This sort missed its lab check, of the sign of a guest's effect on adhesion. With the guest in the lowest form that counted on either face, r²SCAN (in some cases r²SCAN+rVV10) had the right sign in 12 of 13 cases where it lowers a measured adhesion, and in 6 of 11 where it raises one (3 of 11 before we found values on oxides' faces unsound, and stopped counting them). With the guest kept on the wire's face those were 9 of 13 and 9 of 11. Most of the measurements are loose, and a bare face can be far more reactive than a real one.", "doubts": ["Some of these results are doubtful; see the notes after them."], "with_the_guest_on_the_face_of_the_wire": {"form": "in place of Si, 0.6 Å beneath the outermost plane of the face of NiSi2, though open to the vacuum", "r²SCAN": {"site_without_the_guest": {"neighbours": "3 Ni at a mean 2.31 Å and 3 Si at a mean 2.62 Å"}, "guest_off_that_site_A": 0.56, "guest_to_neighbours_A": {"Ni": [2.12, 2.13, 2.13], "Si": [2.33, 2.34, 2.34]}, "largest_move_of_the_host_A": 0.1, "guest_Bader_charge_e": -0.3, "change_in_work_function_eV": 0.13, "segregation_energy_eV": -0.25}, "change_in_work_of_separation_eV_per_guest": {"r²SCAN": 0.72, "PBEsol": 0.73, "RPBE": 0.74}}, "with_the_guest_on_the_face_of_the_other_material": {"form": "1.4 Å beyond the outermost plane of the face of TaN, with one Si site left empty on the other face", "r²SCAN": {"site_without_the_guest": {"neighbours": "3 Ni at a mean 2.31 Å and 3 Si at a mean 2.62 Å"}, "guest_to_neighbours_A": {"Ta": [2.18, 2.18, 2.18]}, "largest_move_of_the_host_A": 0.1, "guest_Bader_charge_e": -1.24, "change_in_work_function_eV": -0.01}}, "notes_on_the_results": {"doubts": ["In r²SCAN, on the faces, the cell without the guest is magnetic, which may be an artefact.", "The clean NiSi2 parts more easily within itself, so this isn't where the joint would break, and its own atoms may also gain by staying on the other face."]}}, "structure": {"about": "The lowest form at the interface, relaxed in r²SCAN, in Å, from the guest outwards. The interface is normal to z.", "cell": [[9.52, 3.298, 0.0], [-7.616, 6.596, 0.0], [0.0, 0.0, 26.968]], "atoms": "B 0.00 0.00 0.00; Ni -0.98 -1.48 -1.14; Ni 0.97 1.72 -0.78; Si 0.85 -0.36 -1.95; Ta -0.30 -1.62 1.65; Ta -1.27 1.14 1.67; Ta 1.58 0.58 1.77; Si 0.93 -2.69 -0.47; Si 2.86 0.42 -0.40; Si -1.09 2.74 -0.44; N 0.02 0.02 3.16; Ni 2.71 -1.60 -1.45; Si -2.95 -0.44 -1.88; Ni -3.07 1.68 -1.08; Ta -3.13 -1.06 1.67; Ta 2.60 -2.11 1.61; Ta 0.69 3.25 1.79; Si 0.83 1.79 -3.29; Si -1.02 -1.51 -3.46; Si -2.87 -2.63 -0.42; N 1.00 -2.72 3.10; N -1.89 -2.17 3.15; N -2.82 0.59 3.17; Si -1.10 -3.68 -1.97; N 2.92 -0.50 3.15; N -0.92 2.78 3.20; Si 2.75 2.82 -1.86; N 1.96 2.23 3.22; Si 1.00 4.24 -0.44; Ni 0.87 -0.41 -4.29; Ta -4.03 1.72 1.71; Si -2.82 1.75 -3.39; Ta -2.17 -3.86 1.73; Ta 4.53 0.07 1.69; Si 2.80 -1.59 -3.66; Ta -0.28 -1.62 4.59; Ta -1.23 1.13 4.60; Ta 1.63 0.58 4.62; Ni 4.66 1.72 -0.95; Si 4.68 -0.47 -1.93; Si -5.02 0.71 -0.41; Si 4.33 -2.71 -0.45; Si -1.04 0.65 -5.05; Ni -2.94 -0.49 -4.27; Ni -0.98 2.84 -4.32; Ta -3.13 -1.06 4.60; Ta 2.58 -2.16 4.58; Ta 0.68 3.33 4.62; Si 0.89 -2.65 -5.03; Ni -1.06 -3.74 -4.27; Si 2.78 0.64 -5.05; Ni 2.82 2.80 -4.23; N -4.71 -1.61 3.16; N 3.85 -3.22 3.16; Si -4.83 2.80 -2.10; N 0.04 0.03 6.05; Si -4.81 -1.56 -3.36; Ta -5.98 -0.56 1.70; Ta 5.48 -2.65 1.77; Ta 0.69 -4.36 4.58; Ta -2.17 -3.81 4.61; Ta -4.09 1.69 4.60; Ni 4.72 -0.43 -4.28; Ta 4.49 0.04 4.61; Si -2.92 -2.67 -5.08; Si 0.90 3.93 -5.04; N -5.65 1.12 3.12; Si 0.88 -0.45 -6.60; N 5.77 -1.04 3.20; N -1.86 -2.15 6.06; N 0.99 -2.71 6.05; N -2.83 0.58 6.05; N -0.91 2.78 6.04; N 2.90 -0.52 6.06; Ni 6.50 -1.53 -0.96; N 1.96 2.23 6.06; Si -4.79 0.61 -5.06; Ni -4.75 2.81 -4.40; Ni -6.77 1.82 -1.43; Si -2.90 -0.50 -6.60; Si -0.97 2.82 -6.62; Ta -6.91 2.18 1.59; Si 4.76 -2.65 -5.07; Ni -1.02 0.62 -7.42; Si 6.58 -1.64 -3.35; Ta -5.98 -0.51 4.61; Ta 5.44 -2.70 4.62; Ta -1.24 1.13 7.47; Si -1.00 -3.79 -6.60; Ta -0.28 -1.61 7.52; Si 2.84 2.81 -6.58; Ta 1.63 0.58 7.51; N -0.90 -4.90 6.05; Si -6.71 1.76 -3.65; N -4.72 -1.61 6.07; Ni 0.91 -2.67 -7.34; N 3.84 -3.25 6.05; Ni 2.80 0.61 -7.40; Si 4.73 -0.45 -6.61; Ta 0.68 3.34 7.47; Ta -3.14 -1.06 7.53; Ta 2.57 -2.15 7.52; N -5.68 1.14 6.05; Si -0.96 -1.58 -8.20; Ni -2.86 -2.69 -7.44; N 5.75 -1.05 6.06; Ni 0.96 3.90 -7.40; Si 0.90 1.71 -8.22; Si -4.75 2.83 -6.67; Ta -2.17 -3.80 7.51; Ta 0.68 -4.36 7.52; Ta -4.10 1.69 7.50; Ta 4.49 0.05 7.54; Si 2.82 -1.59 -8.18; Ni -4.78 0.63 -7.42; Si -2.88 1.76 -8.23; N 0.02 0.03 8.92; Ni 4.76 -2.63 -7.43; N -8.49 1.67 3.17; N -0.92 2.79 8.82; N -2.85 0.61 8.93; N 1.94 2.21 8.93; N -1.87 -2.14 8.97; N 2.91 -0.52 8.97; N 0.99 -2.71 9.00; Si -4.79 -1.59 -8.11; Ta 5.43 -2.70 7.47; Ta -5.99 -0.52 7.54; Si -0.97 0.61 -9.77; Si 0.95 -2.69 -9.69; Si 2.82 0.60 -9.74; N -0.90 -4.91 8.92; N 3.84 -3.24 8.92; N -4.73 -1.61 9.03; Ta -1.26 1.21 10.29; Si -2.83 -2.71 -9.76; Ta 1.62 0.53 10.39; Si 0.97 3.89 -9.75; Ta -0.27 -1.55 10.47; N 5.78 -1.04 8.93; N -5.69 1.13 8.97; Ni -0.91 -1.61 -10.53; Si -6.68 1.74 -8.18; Si 6.68 -1.60 -8.23; Ni 0.91 1.69 -10.58; Ta 0.63 3.29 10.29; Si -4.75 0.63 -9.74; Ni 2.83 -1.61 -10.52; Ta -3.14 -0.97 10.51; Ta 2.62 -2.19 10.47; Ni -2.85 1.75 -10.59; Si 4.78 -2.67 -9.77; Ta -2.12 3.88 10.29; Ta -2.13 -3.77 10.39; Ta -4.15 1.72 10.39; Ta 0.61 -4.37 10.47; Ta 3.45 2.74 10.51; Si 0.96 -0.50 -11.39; Ta 4.56 0.00 10.51; Ni -4.76 -1.60 -10.37; Si -2.86 -0.51 -11.20; Si 2.88 2.80 -11.20; Si -0.94 2.80 -11.53; Si -0.94 -3.79 -11.39; Si 4.76 -0.48 -11.20; Ni -6.66 1.75 -10.52; Si -0.97 0.39 12.58; Ni 6.71 -1.62 -10.60; Si -4.75 2.81 -11.39; Si 0.99 -2.71 12.54; Si 3.01 0.72 12.55; Si -0.90 -1.63 -12.87; Si 0.97 1.69 -13.00; Si -3.00 -2.67 12.55; Si 1.18 3.94 12.58; Ni -0.92 2.79 12.93; Ni 1.02 -0.53 13.21; Si 2.86 -1.61 -12.87; Si -4.67 0.42 12.55; Si -2.81 1.71 -13.00; Si -4.73 -1.61 -12.70; Si 4.65 -2.56 12.58; Ni -2.83 -0.57 -13.44; Ni -0.92 -3.77 13.21; Ni 2.95 2.81 -13.44; Ni 4.74 -0.47 -13.44; Ni -4.76 2.77 13.21; Si -6.62 1.72 -12.87; Si 6.71 -1.62 -13.00"}, "run_times": ["relaxations with the learned potential PET-MAD, which propose the guest's sites, 3 runs (96 to 189 atoms): 50 to 646 s each on 16 vCPUs (AMD EPYC).", "r²SCAN relaxation, 12 runs (96 to 189 atoms): 63 to 1,662 s each on 8 vCPUs (AMD EPYC, AMD EPYC 9755, Intel Xeon).", "r²SCAN single point, with a search for lower electronic states, in the DFT code, 2 runs (96 atoms): 375 to 442 s each on 8 vCPUs (AMD EPYC).", "PBEsol stresses of the perfect crystal, for its lattice, in the DFT code (3 atoms): 6 s on 16 vCPUs (AMD EPYC).", "PBEsol single point, with a search for lower electronic states, in the DFT code, 2 runs (96 atoms): 231 to 415 s each on 8 vCPUs (AMD EPYC, Intel Xeon).", "RPBE stresses of the perfect crystal, for its lattice, in the DFT code (3 atoms): 6 s on 16 vCPUs (AMD EPYC).", "RPBE single point, with a search for lower electronic states, in the DFT code, 2 runs (96 atoms): 228 to 277 s each on 8 vCPUs (AMD EPYC).", "r²SCAN single point, with a search for lower electronic states, in the DFT code, 7 runs (189 atoms): 1,316 to 4,482 s each on 16 vCPUs (AMD EPYC, Intel Xeon).", "PBEsol single point, with a search for lower electronic states, in the DFT code, 2 runs (189 atoms): 925 to 946 s each on 16 vCPUs (AMD EPYC, Intel Xeon 6975P-C).", "RPBE single point, with a search for lower electronic states, in the DFT code, 2 runs (189 atoms): 865 to 901 s each on 16 vCPUs (AMD EPYC, Intel Xeon).", "r²SCAN relaxation, 6 runs (189 atoms): 351 to 575 s each on 16 vCPUs (AMD EPYC, Intel Xeon).", "r²SCAN relaxation (189 atoms): 18 s on one H100.", "r²SCAN single point, with a search for lower electronic states, in the DFT code (189 atoms): 302 s on one H200.", "r²SCAN single point, with a search for lower electronic states, in the DFT code, 2 runs (189 atoms): 144 to 282 s each on one H100.", "PBEsol single point, with a search for lower electronic states, in the DFT code, 2 runs (189 atoms): 46 to 47 s each on one H100.", "PBEsol single point, with a search for lower electronic states, in the DFT code (189 atoms): 49 s on one H200.", "RPBE single point, with a search for lower electronic states, in the DFT code, 2 runs (189 atoms): 50 to 53 s each on one H100.", "RPBE single point, with a search for lower electronic states, in the DFT code (189 atoms): 52 s on one H200."]}